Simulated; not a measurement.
{"formula": "Cu2FeGeSe4", "space_group": "I-42m", "property": "electric field gradients and quadrupole couplings", "method": {"name": "r²SCAN", "program": "dft", "known_error": "In our tests on 74 crystals, none a known magnet or with a U, 83 quadrupole couplings lay typically 10% from the measured ones, but small ones can be far off, and in four salts with nearly degenerate d orbitals Fe's Mössbauer splittings were mostly 1.6 to 3 times too large."}, "notes": ["The gradients are for atoms at rest. Vzz is the tensor's principal value of largest size. A coupling is the size of eQVzz/h, for the isotope's tabulated quadrupole moment Q (Stone, IAEA, INDC(NDS)-0833, 2021).", "The gradients are those of the magnetic state, whose order, uneven filling of the orbitals or slight distortion can give a site a gradient or an asymmetry that the structure's symmetry forbids. Where it makes a site's atoms differ, the largest is given. An NQR line leaves out the hyperfine field of that order, which would split it.", "The remaining notes are on the crystal's structure and ground state.", "r²SCAN can choose the wrong magnetic order, or give one to a crystal that really has none."], "caution": "The crystal's structure or ground state is in some doubt; see the notes after the results.", "values": {"sites": {"Cu": {"Vzz_1e21_V_per_m2": -1.0, "asymmetry": 0.06, "Vzz_axis": "along c", "isotope": "63Cu", "quadrupole_coupling_size_MHz": 5.29, "highest_NQR_line_MHz": 2.65}, "Fe": {"Vzz_1e21_V_per_m2": -11.2, "asymmetry": 0.03}, "Ge": {"Vzz_1e21_V_per_m2": 0.61, "asymmetry": 0.12, "isotope": "73Ge", "quadrupole_coupling_size_MHz": 2.9, "highest_NQR_line_MHz": 0.483}, "Se": {"Vzz_1e21_V_per_m2": 27.9, "asymmetry": 0.07}}}, "structure": {"cell": {"a": 5.61, "c": 11.011}, "sites": [["Cu", "4d", 0, 0.5, 0.25], ["Fe", "2a", 0, 0, 0], ["Ge", "2b", 0, 0, 0.5], ["Se", "8i", 0.2519, 0.2519, 0.1279]], "relaxed_in": "r²SCAN", "starting_structure": "a calculated one from the Materials Project"}, "ground_state": {"method": "r²SCAN", "program": "dft", "energy_above_hull_meV_per_atom": 13, "magnetic_order": "antiferromagnetic"}, "notes_on_the_results": {"notes": ["By Löwdin's projections, Cu's d orbitals hold 9.80 electrons, and dxy + dx²−y² − (dxz + dyz)/2 − dz² is −0.02, with z along the axis of Vzz. These counts move charge from anions to cations, so they compare only between sites with like neighbours, and to about 0.03 electron. A positive imbalance makes Vzz more positive, but uneven p orbitals, which aren't counted, often outweigh it.", "The remaining notes are on the crystal's structure and ground state.", "Without a U, the gap in r²SCAN of a compound with moments on an open d shell can be several times too narrow."]}, "run_times": {"this_property": ["r²SCAN single point with electric field gradients (16 atoms, 300 k-points, spin-polarised): 54 s on 16 vCPUs (AMD EPYC).", "r²SCAN single point (16 atoms, 300 k-points, spin-polarised): 1.9 min on 16 vCPUs (AMD EPYC).", "Together these used 44 vCPU-minutes."]}}